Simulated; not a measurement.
{"material": "amorphous Si₈₇Al₁₃ oxynitride with 87% N", "nominal_atomic_percent": {"Al": 5.54, "N": 49.95, "O": 7.46, "Si": 37.05}, "how_its_cells_were_made": "The learned potential PET-MAD-S 1.6 cooled 6 melts of about 101 atoms (starting temperature 4000 to 4200 K) at 89 to 92 K/ps, with its pressure corrected to DFT's, to 45% of their starting temperature, and then to 300 K in a few ps. VASP, in r²SCAN+rVV10 without spin, then relaxed each glass's atoms and volume at 0 K. Springs kept the hot anions from pairing. So fast a quench leaves more disorder than a real glass has, and the composition may really crystallise or unmix.", "cell": "Number 3 of 6. One cell's values scatter about the glass's.", "atoms_in_the_cell": {"Al": 6, "N": 50, "O": 8, "Si": 37}, "structure": {"method": "A learned potential's quench, last relaxed in r²SCAN+rVV10 by our DFT code.", "cubic_cell_side_angstrom": 10.306, "positions_angstrom": {"Al": [[7.96, 0.96, 10.18], [1.23, 4.81, 8.78], [4.92, 0.39, 0.95], [3.31, 4.97, 3.84], [7.25, 9.25, 2.33], [1.57, 4.77, 1.2]], "N": [[6.92, 2.29, 9.38], [8.42, 4.35, 0.43], [0.23, 4.67, 5.19], [8.08, 6.89, 9.72], [4.12, 1.55, 9.78], [3.94, 3.53, 2.92], [6.2, 2.59, 3.0], [9.86, 1.07, 0.04], [1.9, 0.54, 4.98], [1.24, 7.8, 1.44], [1.49, 8.39, 6.41], [9.31, 1.87, 4.92], [2.99, 4.47, 10.11], [0.91, 0.99, 2.71], [7.82, 9.69, 9.29], [0.31, 3.57, 1.79], [4.1, 0.68, 2.83], [4.42, 3.07, 7.84], [8.76, 8.56, 1.58], [9.24, 7.21, 6.04], [1.57, 5.68, 7.16], [9.58, 5.05, 8.12], [7.7, 9.55, 6.28], [2.57, 7.53, 9.07], [4.44, 9.32, 10.07], [3.18, 4.24, 5.49], [0.59, 7.55, 3.78], [6.97, 4.76, 8.48], [10.28, 8.6, 9.48], [8.2, 4.53, 6.01], [6.52, 6.84, 5.19], [0.55, 0.48, 7.67], [9.83, 9.73, 4.82], [5.1, 6.45, 9.27], [4.63, 1.79, 5.36], [4.78, 9.22, 5.21], [5.65, 8.43, 2.62], [6.73, 0.48, 1.26], [3.93, 6.77, 4.0], [7.38, 0.18, 3.73], [2.9, 8.94, 3.07], [1.46, 2.95, 8.92], [5.58, 4.18, 0.61], [4.09, 6.69, 1.17], [6.7, 7.81, 7.62], [0.57, 5.84, 10.15], [3.28, 0.03, 7.39], [8.26, 4.34, 3.57], [5.8, 0.49, 7.61], [6.04, 5.46, 2.95]], "O": [[3.94, 7.1, 6.72], [9.48, 6.07, 2.06], [1.97, 0.0, 9.87], [8.7, 2.02, 2.08], [9.12, 2.57, 7.76], [2.12, 5.65, 2.68], [1.23, 2.78, 6.48], [5.75, 4.21, 5.39]], "Si": [[1.16, 7.52, 10.09], [0.42, 10.26, 9.35], [3.16, 3.0, 9.17], [7.29, 1.41, 2.6], [0.44, 2.18, 7.76], [4.09, 7.68, 9.98], [4.82, 7.43, 5.39], [5.48, 1.87, 8.59], [3.41, 0.02, 9.13], [0.32, 0.88, 4.38], [2.11, 7.41, 2.91], [1.77, 10.1, 6.59], [4.51, 3.4, 6.11], [9.17, 3.63, 4.83], [4.51, 9.33, 3.51], [2.35, 0.22, 3.28], [9.12, 4.48, 2.05], [2.41, 7.2, 7.31], [10.02, 7.59, 2.26], [6.69, 6.51, 8.73], [1.64, 4.3, 6.05], [9.18, 5.59, 9.77], [6.88, 5.16, 4.55], [10.27, 1.89, 1.53], [5.51, 3.98, 2.31], [6.99, 9.53, 7.84], [4.64, 0.29, 6.3], [4.66, 2.13, 3.65], [8.28, 4.0, 7.64], [8.37, 0.23, 5.08], [0.16, 8.21, 5.28], [5.06, 6.84, 2.61], [6.96, 3.88, 9.98], [7.6, 7.8, 6.16], [8.67, 8.45, 10.11], [9.72, 5.63, 6.42], [4.44, 5.33, 0.1]]}}, "density": {"method": "The volume that VASP's r²SCAN+rVV10 gave after the learned potential's quench.", "known_error": "It was 4% from the measured density (root mean square) in 45 oxide glasses and dense films.", "g_per_cm3": 3.08}, "thermal_conductivity": {"method": "Calculated by the harmonic theory of Allen and Feldman, in r²SCAN+rVV10 without spin, by our plane-wave PAW DFT code. That relaxed the cell's atoms again at its volume, to 0.003 eV/Å, and found its force constants by perturbation theory, at 500 eV and Γ. They were interpolated to 4×4×4 wavevectors, with the long-ranged forces of the Born charges. A mode's diffusivity sums its couplings to the others by the heat flux, and we gave that sum's delta function a Gaussian's standard deviation of 1.8 meV, which is four spacings of the lower half of the modes. The modes have Bose–Einstein statistics, and the structure is frozen at every temperature. Anharmonicity, the long free paths of sound waves, any electrons' heat and a film's interfaces are left out.", "known_error": "It usually reads low, and it failed its check on films. For about 55 bulk oxide glasses at room temperature, it gave a median 0.8 of the measured value, and 0.65 to 1.1 for eight in ten. About a quarter of those were measured as diffusivities, which we multiplied by our own heat capacities. For 19 oxide and nitride films the median was 0.8 too, but that range was 0.5 to 1.6, and it predicted the changes between one laboratory's films no better than assuming none. In–Zn and In–Ga–Zn oxides read 0.45 to 0.75, and no oxide of Hf or Zr could be checked. Other temperatures are nearly unchecked, and the cold values can be much lower still, as Si₃N₄'s was at 100 K.", "cautions": ["Some of these results are doubtful; see the notes after them."], "at_300_k_w_per_m_k": 1.5, "along_x_y_and_z_at_300_k_w_per_m_k": [1.49, 1.64, 1.37], "by_temperature_w_per_m_k": {"100 K": 0.523, "150 K": 0.867, "200 K": 1.14, "250 K": 1.35, "300 K": 1.5, "400 K": 1.71, "500 K": 1.83, "600 K": 1.91}, "notes_on_the_results": {"cautions": ["In this cell, halving or doubling the Gaussian changes the value at 100 K by 18%."]}}, "dielectric_response": {"method": "Perturbation theory in r²SCAN+rVV10 by our DFT code, on a shifted 2×2×2 mesh, with the ions' part from the harmonic modes at Γ. One soft mode can dominate that part in a cell.", "known_error": "These weren't themselves checked against measurements. In 356 oxide cells both constants were a median 2% above those of a method in VASP, whose static constant erred by about 25% against measured oxides. That one was 1.6 to 1.8 times too high for five of nine films with much La or Zr, and only 0.4 to 0.6 of the four highest measured constants, those of Nb₂O₅, SrTa₂O₆, LaLuO₃ and a bismuth borate.", "electronic_dielectric_constant": 3.95, "static_dielectric_constant": 9.46, "mean_born_charges_e": {"Al": 2.81, "N": -2.43, "O": -2.11, "Si": 3.28}}, "run_times": ["r²SCAN+rVV10 relaxation, perturbation theory with a field and Allen–Feldman sums in our DFT code (101 atoms): 403 s on 16 vCPUs (AMD EPYC)."]}